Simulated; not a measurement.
{"material": "amorphous Mg₅₉Si₄₁ oxynitride with 12% N", "family": "silicate, aluminate and oxynitride glasses", "design": {"Al": 0, "Mg": 59, "Sr": 0, "La": 0, "Y": 0, "Sc": 0, "Ta": 0, "Ti": 0, "nitrogen": 12}, "nominal_atomic_percent": {"Mg": 25.32, "Si": 17.59, "O": 50.23, "N": 6.85}, "method": "A learned potential (a NEP fitted to r²SCAN) cooled 16 melts of about 402 atoms from 3882 K at 7 K/ps in LAMMPS. Anions were kept from pairing in the melts, and any percentage of N in the name is of the anions. The densities and neighbours are the potential's, at 300 K, over the 16 that stayed amorphous. The mean coordination counts the anions around a cation, which lie within 2.7 Å of Mg and 2.1 Å of Si, or 0.1 Å more for nitrogen. The neighbours are counted in the same way. The rest are means over small cells, which the potential quenched faster. r²SCAN in the DFT code relaxed the atoms without spin, in a cell whose volume the potential had set, and HSE06 was run on the result. A gap lies between a cell's highest filled and lowest empty levels at Γ, so tail and defect states count. The formation energy is from the elements' crystals and O₂ and N₂ molecules, with no correction. The quench is many orders of magnitude faster than any real melt's, and the glass has no hydrogen or pores, so a deposited film may be denser or lighter. This composition may crystallise, unmix or lose nitrogen when it is really melted.", "check_against_measurements": {"summary": "This method's density was compared with 56 measurements on bulk silicate, aluminate and oxynitride glasses, of which 23 were new after the potential's last refit. It was 4% low on average and 11% low at worst, in the only glass with Ta, and a change between two glasses was off by 3.7% (root mean square). Only one glass had Ti, and every one with nitrogen also had Mg, Sr, Sc, Y or La. The number density is the same quantity over the known mean mass, so it has the same errors. No deposited film was compared, and nor was any gap, formation energy or coordination number.", "properties": {"density": {"bar": "met", "least_change_taken_as_resolved": "8%"}, "number density": {"bar": "met", "least_change_taken_as_resolved": "8%"}}}, "density_g_per_cm3": {"mean": 2.789, "standard_error": 0.009}, "atoms_per_nm3": {"mean": 83.605, "standard_error": 0.266}, "mean_coordination": {"mean": 4.516, "standard_error": 0.011}, "formation_energy_ev_per_atom": {"mean": -2.661, "standard_error": 0.014}, "r2scan_gap_ev": {"mean": 3.366, "standard_error": 0.047}, "hse06_gap_ev": {"mean": 4.281, "standard_error": 0.053}, "each_glass_density_g_per_cm3": [2.782, 2.789, 2.78, 2.763, 2.722, 2.778, 2.837, 2.77, 2.784, 2.781, 2.77, 2.773, 2.81, 2.884, 2.816, 2.789], "neighbours": {"Mg": {"O": {"number": 4.416, "distance_angstrom": 2.093}, "N": {"number": 0.458, "distance_angstrom": 2.207}}, "Si": {"O": {"number": 3.192, "distance_angstrom": 1.645}, "N": {"number": 0.81, "distance_angstrom": 1.709}}}, "small_cells": {"asked": 6, "relaxed": 6, "with_hse06": 6, "whose_relaxation_ended_early": 0, "with_crystalline_order": 0}, "run_times": ["a learned potential's quench at 7 K/ps in LAMMPS, 4 melts to a run, 4 runs (399 to 403 atoms): 3,781 to 5,409 s each on 4 vCPUs (AMD EPYC).", "a learned potential's quench of 6 small cells in LAMMPS (79 atoms): 324 s on 4 vCPUs (AMD EPYC).", "r²SCAN relaxation, 6 runs (77 to 84 atoms): 18 to 43 s each on 16 vCPUs (AMD EPYC, Intel Xeon).", "r²SCAN single point, 6 runs (77 to 84 atoms): 7 to 10 s each on 16 vCPUs (AMD EPYC, Intel Xeon).", "HSE06 single point, 6 runs (77 to 84 atoms): 13 to 25 s each on 16 vCPUs (AMD EPYC)."]}